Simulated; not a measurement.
{"formula": "ZnIn2S4", "space_group": "R3m", "property": "band gap", "method": {"name": "HSE06, without phonons or spin–orbit coupling, but for the values that name the coupling", "program": "dft", "known_error": "In our tests on 150 semiconductors to which it gave 1 to 4 eV, HSE06 missed the measured gap by 0.3 eV on average, and was up to about 1 eV too narrow in ionic ones."}, "notes": ["Coordinates of k are in the reciprocal axes of the conventional cell.", "The remaining notes are on the crystal's structure and ground state.", "A real form can lie above another if it is made at high pressure or temperature. DFT can also misrank two forms, as r²SCAN puts rutile above anatase, and hcp Co above bcc."], "structure": {"cell": {"a": 3.875, "c": 36.669}, "sites": [["Zn", "3a", 0, 0, 0], ["In", "3a", 0, 0, 0.2292], ["In", "3a", 0, 0, 0.4542], ["S", "3a", 0, 0, 0.092], ["S", "3a", 0, 0, 0.3473], ["S", "3a", 0, 0, 0.5207], ["S", "3a", 0, 0, 0.9299]], "relaxed_in": "r²SCAN+rVV10", "starting_structure": "a measured one from the Crystallography Open Database"}, "values": {"band_gap_eV": 1.1, "gap_type": "direct", "valence_top_at": "Γ", "conduction_bottom_at": "Γ", "least_direct_gap_eV": 1.1, "band_gap_with_spin_orbit_eV": 1.09}, "measured": ["The measured optical gap is 2.99 eV, from a fit that assumes a direct allowed transition, at 91 K, by optical absorption, on a single crystal, taken here to be of the form with space group R3m (Shionoya and Ebina, Journal of the Physical Society of Japan, 1964).", "A measured optical gap includes the effect of vibrations, which usually narrow it, by as much as 1 eV in the widest gaps. The exciton's binding lowers it too, and only some calculations include that. It can lie above a calculated one where the gap is indirect or forbidden, or where it is read from a Tauc plot, which depends on the kind of transition that is assumed.", "Measured: band gap 2.86 eV (single crystal, optical absorption at room temperature).", "Measured: band gap 2.86 eV (300 K, direct, allowed, optical)."], "ground_state": {"method": "r²SCAN+rVV10", "program": "dft", "energy_above_hull_meV_per_atom": 79, "band_gap_eV": 0.56, "magnetic_order": "none"}, "notes_on_the_results": {"notes": ["The valence bands are as high at the zone-boundary point k = (0, 0, 1.5), to within 0.01 eV.", "The gap with spin–orbit coupling is HSE06's, less the 0.01 eV that the coupling takes from the gap in r²SCAN on this structure.", "The remaining notes are on the crystal's structure and ground state.", "The crystal lies 79 meV per atom above another structure of this formula, one from the Materials Project in space group Fd-3m."]}, "run_times": {"this_property": ["HSE06 single point (7 atoms, 98 k-points): 12 s on 16 vCPUs (AMD EPYC).", "r²SCAN single point, 2 runs (7 atoms): 6 s (100 k-points) and 9 s (256 k-points) on 4 vCPUs (AMD EPYC).", "r²SCAN single point with band energies, 2 runs (7 atoms, 128 k-points): 8 s (bands at 7 k-points) and 17 s (bands at 88 k-points) on 4 vCPUs (AMD EPYC).", "r²SCAN+SOC single point with band energies (7 atoms, 98 k-points, with a search for the band edges over many further k-points): 12 s on 16 vCPUs (AMD EPYC).", "Together these used 9.1 vCPU-minutes.", "Of these, the runs added for a study of the band edges with spin–orbit coupling (methods run: r²SCAN, r²SCAN+SOC) used 5.9 vCPU-minutes.", "A calculation may also rest on runs that weren't added for it."]}}